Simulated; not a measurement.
{"formula": "TlMnF4", "space_group": "C2/c", "property": "electronic permittivity and Born charges", "method": {"name": "HSE06 perturbation theory, with the ions held, on the structure from r²SCAN+U (U = 1.7 eV on Mn), in its magnetic order", "program": "dft", "known_error": "In our tests of HSE06 on 15 magnetic insulators, beside four in which it gave no value or didn't finish, the electronic permittivity was typically 6% from the measured one, and no crystal's mean error was much over 10%, except in two compounds of Eu, whose values were 20 and 51% too high."}, "notes": ["The indices and the reflectance, at normal incidence, hold well below the gap and above the vibrations, and the polarisability is by Clausius and Mossotti's relation. A single permittivity is a mean over directions, and the single index and the reflectance follow from the mean electronic permittivity. The principal indices are listed lowest first, and the birefringence is their spread.", "Tensors have x along a and y in the plane of a and b, and a Born tensor is that of the atom at its site's listed position, with a row for each direction of the field. An element's sites are numbered in the structure's order.", "The structure's stability wasn't tested in HSE06.", "The values leave out spin–orbit coupling.", "The remaining notes are on the crystal's structure and ground state.", "In our tests on five chlorides and bromides, the gap in r²SCAN with a U was up to 1.5 eV too narrow. We have tested no fluoride, whose gap may be several eV too narrow.", "r²SCAN+U can choose the wrong magnetic order, or give one to a crystal that really has none."], "caution": "Some of these results are doubtful; see the notes after them.", "values": {"electronic_permittivity": 3.02, "refractive_index": 1.74, "principal_refractive_indices": [1.734, 1.737, 1.742], "birefringence": 0.008, "reflectance_below_the_gap": 0.073, "electronic_polarisability_Å3_per_formula_unit": 8.71, "electronic_permittivity_tensor": [[3.02, 0, 0], [0, 3.01, 0], [0, 0, 3.03]], "born_charges_e": [{"site": "Tl", "mean": 1.77, "tensor": [[1.84, 0, 0.01], [0, 1.85, 0], [0.09, 0, 1.6]]}, {"site": "Mn", "mean": 3.4, "tensor": [[3.72, -0.11, 0.27], [-0.15, 3.07, 0.36], [0.12, 0.12, 3.41]]}, {"site": "F1", "mean": -1.34, "tensor": [[-1.93, 0.4, -0.17], [0.42, -1.19, 0.25], [-0.14, 0.28, -0.9]]}, {"site": "F2", "mean": -1.24, "tensor": [[-0.85, 0.15, 0.03], [0.14, -1.27, -0.63], [0.04, -0.59, -1.6]]}]}, "structure": {"cell": {"a": 13.368, "b": 5.402, "c": 5.414, "beta": 111.93}, "sites": [["Tl", "4e", 0, 0.229, 0.25], ["Mn", "4c", 0.25, 0.25, 0], ["F", "8f", 0.1098, 0.3537, 0.9089], ["F", "8f", 0.2082, 0.0686, 0.6826]], "relaxed_in": "r²SCAN+U (U = 1.7 eV on Mn)", "starting_structure": "a calculated one from the Materials Project"}, "ground_state": {"method": "r²SCAN+U", "program": "dft", "energy_above_hull_meV_per_atom": 0, "magnetic_order": "ferromagnetic", "kind_of_order_is_decided_in_this_method": false}, "notes_on_the_results": {"notes": ["The field's k-mesh was a little too coarse. So HSE06's response is corrected by half of the change that PBEsol+U shows from that mesh to a converged one, since HSE06's electronic permittivity changed by about that share in our tests. Uncorrected, the mean electronic permittivity is 3.00.", "The remaining notes are on the crystal's structure and ground state.", "The magnetic order is undecided, since the lowest states are too close to rank with confidence.", "The gap depends on the order: in r²SCAN+U and on the same k-points, another state, with opposed spins and no net moment, has a gap that is 0.13 eV wider."]}, "run_times": {"this_property": ["HSE06 single point (12 atoms, 30 k-points, spin-polarised): 57 s on 16 vCPUs (AMD EPYC).", "HSE06 DFPT permittivity and Born charges with their ground state (12 atoms, 30 k-points, spin-polarised): 14 min on 16 vCPUs (Intel Xeon).", "PBEsol+U single point, 5 runs (12 atoms, spin-polarised): from 5 s (32 k-points, light settings) to 20 s (60 k-points) on 4 vCPUs, summing to 59 s.", "PBEsol+U search for the lowest filling of the orbitals, 2 runs (12 atoms, 16 k-points, spin-polarised, light settings): 3 to 5 s each on 4 vCPUs.", "PBEsol+U single point with band energies, 2 runs (12 atoms, 200 k-points, spin-polarised): 22 s (bands at 45 k-points) and 28 s (bands at 88 k-points) on 4 vCPUs (Intel Xeon 6975P-C).", "PBEsol+U single point with band energies (12 atoms, 200 k-points, bands at 30 k-points, spin-polarised): 3 s on one H100 GPU.", "PBEsol+U DFPT permittivity and Born charges with their ground state (12 atoms, 30 k-points, spin-polarised): 98 s on 4 vCPUs (Intel Xeon 6975P-C).", "PBEsol+U DFPT permittivity and Born charges with their ground state (12 atoms, 75 k-points, 144-point k-mesh for the field's response in a reduced basis, 288-point k-mesh for the sum of the electric susceptibility, spin-polarised): 91 s on 16 vCPUs (AMD EPYC).", "Together these used 4.7 vCPU-hours and 3 s of an H100."]}}